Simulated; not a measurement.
{"formula": "LaCuMgTe3", "space_group": "P2_1/m", "property": "spin–orbit splittings at the band edges", "method": {"name": "r²SCAN with spin–orbit coupling", "program": "dft", "known_error": "In our tests on 11 semiconductors with no atom heavier than tellurium, r²SCAN's split-off energies were typically 5% under the measured ones (in Carrier and Wei, arXiv:cond-mat/0403409), while its gaps are usually too narrow, and its spin splittings have had only one test against measurement (Sakano et al., arXiv:1205.3005)."}, "notes": ["The bands, and so the gap, were made self-consistent with spin–orbit coupling, with no atom moved.", "The crystal has an inversion, which with time reversal keeps every level twofold, so no band's spins are split.", "Coordinates of k are in the reciprocal axes of the conventional cell.", "The remaining notes are on the crystal's structure and ground state.", "r²SCAN+rVV10 puts Cu's and Ag's filled d levels too high, so such a compound's gap is typically 0.6 to 1.1 eV too narrow, and can close.", "With spin–orbit coupling a gap in r²SCAN+rVV10 is usually too narrow, so it needn't be nearer the real one than the gap without."], "caution": "Some of these results are doubtful; see the notes after them.", "values": {"r²SCAN_gap_without_the_coupling_eV": 0.67, "r²SCAN_gap_with_the_coupling_eV": 0.56, "valence_top_at": "Γ", "conduction_bottom_at": "zone-boundary point k = (0, 0, 0.5)", "valence_spin_splitting_meV": 0, "valence_spin_splitting_coefficient_α_eV_Å": 0, "conduction_spin_splitting_meV": 0, "conduction_spin_splitting_coefficient_α_eV_Å": 0}, "structure": {"cell": {"a": 8.638, "b": 4.252, "c": 9.331, "beta": 102.18}, "sites": [["La", "2e", 0.1776, 0.25, 0.2485], ["Cu", "2e", 0.0659, 0.25, 0.569], ["Mg", "2e", 0.6574, 0.25, 0.1527], ["Te", "2e", 0.1039, 0.25, 0.8621], ["Te", "2e", 0.5749, 0.25, 0.8388], ["Te", "2e", 0.7589, 0.25, 0.4748]], "relaxed_in": "r²SCAN+rVV10", "starting_structure": "a calculated one from the Alexandria database"}, "ground_state": {"method": "r²SCAN+rVV10", "program": "dft", "energy_above_hull_meV_per_atom": 29, "magnetic_order": "none"}, "notes_on_the_results": {"notes": ["Without the coupling, the valence edge at Γ has three levels within 475 meV. With it, the second pair of levels there lies 278 meV lower than the first, and the third 731 meV lower. The closest fit to one threefold level has a split-off energy of 492 meV. That doesn't count as a value, since levels so far apart may be unrelated, and fit by chance.", "Without the coupling, the conduction edge isn't a threefold level that lies clear of the other bands, so it gets no split-off energy."]}, "run_times": {"this_property": ["r²SCAN single point, 2 runs (12 atoms): 11 s (30 k-points) and 27 s (120 k-points) on 4 vCPUs (AMD EPYC).", "r²SCAN single point with band energies (12 atoms, 72 k-points, bands at 135 k-points): 16 s on 16 vCPUs (AMD EPYC).", "r²SCAN single point with band energies (12 atoms, 72 k-points, bands at 21 k-points): 24 s on 4 vCPUs (AMD EPYC).", "r²SCAN+SOC single point with band energies (12 atoms, 48 k-points, with a search for the band edges over many further k-points): 27 s on 16 vCPUs (AMD EPYC).", "Together these used 16 vCPU-minutes."]}}